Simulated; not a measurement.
{"formula": "Ge3Te2Se", "space_group": "P-3m1", "property": "point defect", "of": {"defect": "Se vacancy"}, "method": {"name": "DD-RSH-CAM supercell at one k-point, with the atoms held where r²SCAN+rVV10 left them after a search in PBEsol, and corrected for its size", "program": "VASP 6.6.1, with our DFT code for the band gap and the permittivities, and pydefect 0.10.1 for the correction", "known_error": "Seven anion vacancies' levels were 0.2 eV from measured ones on average."}, "notes": ["Those differ slightly, which adds to the error of any difference between the runs, and can by itself fail a check.", "The remaining notes are on the crystal's structure and ground state.", "With spin–orbit coupling a gap in r²SCAN+rVV10 is usually too narrow, so it needn't be nearer the real one than the gap without."], "caution": "Some of these results are doubtful; see the notes after them.", "values": {"host_band_gap_eV": 0.24, "stable_charges": [2, 0], "further_charges_may_be_stable": true, "transition_levels": [{"charges": "+2/0", "above_valence_band_eV": 0.07, "below_conduction_band_eV": 0.17}]}, "structure": {"cell": {"a": 4.118, "c": 10.044}, "sites": [["Ge", "1a", 0, 0, 0], ["Ge", "2d", "1/3", "2/3", 0.3473], ["Te", "2d", "1/3", "2/3", 0.8261], ["Se", "1b", 0, 0, 0.5]], "relaxed_in": "r²SCAN+rVV10", "starting_structure": "a calculated one from the Materials Project"}, "ground_state": {"method": "r²SCAN+rVV10", "program": "our DFT code", "energy_above_hull_meV_per_atom": 64, "magnetic_order": "none"}, "notes_on_the_results": {"notes": ["Charges from +2 to 0 were calculated, in a supercell of 54 atoms whose images lie 12.3 Å apart. There, at one mean-value k-point, away from Γ, VASP relaxed seven defect structures with PBEsol, and then, with r²SCAN+rVV10, the best at each charge that the defect held. A relaxation stops, often at its first step in the second functional, once it is predicted to gain under 4 meV more in the first or 8 meV in the second, and that gain is counted. One that runs out of steps may have up to 50 meV left. The size correction (after Kumagai and Oba) uses a static permittivity taken as over 200. In our DFT code's perturbation theory with r²SCAN a polar vibration is imaginary, at 117i cm⁻¹, perhaps only for want of k-points, and that vibration is taken as real and very soft. That functional gives this crystal a direct gap of only 0.15 eV, so the permittivity is a rough one, from a coarse k-mesh that avoids the points of high symmetry.", "VASP then ran DD-RSH-CAM on three of the defect's structures and on the perfect cell, with the atoms held. Those are the states that were stable in r²SCAN or might become so, and the hybrid hasn't tested any other charge. The valence-band top is the perfect cell's highest level, moved by r²SCAN's step from its k-point to the true top, and the gap of 0.2 eV is DD-RSH-CAM's by our DFT code. Spin–orbit coupling is left out, and may narrow that gap by up to a few tenths of an eV. DD-RSH-CAM's share of exact exchange falls from 100% at short range to 1% at long range, which is the inverse of the crystal's electronic permittivity, and is half way between at 0.4 Å.", "As the Fermi level rises through the gap, the defect's charge goes from +2 to 0. (+2/0) lies 0.07 eV above the valence-band top and 0.17 eV below the conduction-band bottom. It takes more than one electron at once (negative U), and there the charge +1 lies 0.14 eV higher. No negative state was found to be stable in the gap.", "Counting from the valence-band top, the study from r²SCAN+rVV10's energies, in HSE06's gap of 0.4 eV, has (+2/0) at 0.11 eV. That puts (+2/0) 0.32 eV below HSE06's conduction-band bottom.", "At a charge of +2, its 6 nearest Ge (at first 2.83 Å away) move about 0.2 Å outwards. At a charge of 0, its 6 nearest Ge (at first 2.83 Å away) move by up to 0.2 Å outwards and 0.4 Å inwards.", "No run was made at a negative charge, since the search stops where PBEsol shows no level of the defect's own for more electrons, so such a state isn't ruled out. That near the valence-band top, and at so high a charge, (+2/0) may not lie in the gap at all, given the error of the correction for the cell's size.", "The remaining notes are on the crystal's structure and ground state.", "Another structure of this formula, one from OQMD in space group P3m1, lies 19 meV per atom below the crystal.", "In r²SCAN+rVV10, a gap as narrow as this crystal's is often half the real one, or less."]}, "run_times": {"this_property": ["Our DFT code, r²SCAN DFPT permittivity and Born charges with their ground state (6 atoms, 243 k-points, 1,125-point k-mesh for the density and further k-points of its own for the field's response): 60 min on 4 vCPUs (Intel Xeon Platinum 8175M).", "Our DFT code, RPA@r²SCAN dielectric matrix at one q-point with its ground state (6 atoms, 4 k-points, 1,324 empty bands, 150 eV screening cutoff): 15 s on 16 vCPUs (Intel Xeon).", "Our DFT code, DD-RSH-CAM single point (6 atoms, 144 k-points): 48 s on 16 vCPUs (Intel Xeon).", "Our DFT code, DD-RSH-CAM's screened stand-in single point with band energies, 4 runs (6 atoms, 144 k-points): from 69 s (bands at 3 k-points) to 2.4 min (bands at 8 k-points) on 16 vCPUs (Intel Xeon), summing to 6.3 min.", "Our DFT code, r²SCAN single point, 2 runs (6 atoms): 5 s (72 k-points) and 6 s (243 k-points) on 4 vCPUs.", "Our DFT code, r²SCAN single point with band energies, 4 runs (6 atoms, 144 k-points): from 5 s (bands at 4 k-points) to 11 s (bands at 112 k-points) on 4 vCPUs, summing to 30 s.", "Our DFT code, HSE06 single point with band energies, 2 runs (6 atoms, 144 k-points): 52 s (bands at 3 k-points) and 2.4 min (bands at 8 k-points) on 16 vCPUs.", "Our DFT code, r²SCAN DFPT permittivity and Born charges with their ground state (6 atoms, 81 k-points): 4.1 min on 4 vCPUs (Intel Xeon 6975P-C).", "Our DFT code, r²SCAN DFPT Γ-point phonons with their ground state (6 atoms, 81 k-points): 5.7 min on 4 vCPUs (Intel Xeon 6975P-C).", "pydefect, finite-size charge corrections, 8 runs: 2 to 3 s each on 4 vCPUs, summing to 17 s.", "Its runs, timed or not, include those on the perfect crystal, and the semilocal search for the defect's structures."]}}